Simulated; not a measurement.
{"formula": "RbNaSrBr4", "space_group": "P2_1/m", "property": "refractive index and optical absorption", "method": {"name": "r²SCAN+rVV10 by independent particles, moved to HSE06's gap, without excitons, local fields, phonons or spin–orbit coupling", "program": "dft", "known_error": "In our tests on 54 crystals with direct gaps over 1.2 eV, it missed the refractive index measured below the gap by 3% on average, while Abbe numbers were about a quarter too high, and absorption near the edge was often only half the measured."}, "notes": ["The onsets rest on HSE06's gap, which is too narrow in such halides, and leave out excitons, which lower a real edge and so take back part of that error. In our tests on five, that gap lay from 1.5 eV under the measured edge of absorption to 0.3 above it.", "The remaining notes are on the crystal's structure and ground state.", "The gap of a halide in r²SCAN+rVV10 is typically 25 to 35% too narrow, by our tests."], "caution": "Some of these results are doubtful; see the notes after them.", "structure": {"cell": {"a": 7.681, "b": 7.406, "c": 8.889, "beta": 101.09}, "sites": [["Rb", "2e", 0.1485, 0.25, 0.0696], ["Na", "2e", 0.3791, 0.25, 0.7021], ["Sr", "2e", 0.8201, 0.25, 0.5454], ["Br", "2e", 0.4273, 0.25, 0.4033], ["Br", "2e", 0.7206, 0.25, 0.8634], ["Br", "4f", 0.111, -0.0032, 0.7168]], "relaxed_in": "r²SCAN+rVV10", "starting_structure": "a calculated one from the Alexandria database"}, "values": {"refractive_index_at_long_wavelengths": 1.67, "electronic_permittivity": 2.79, "refractive_index_at_589_nm": 1.7, "refractive_index_at_589_nm_by_polarisation": {"along b": 1.69, "at 21° from a": 1.7, "at 32° from c": 1.71}, "birefringence_at_long_wavelengths": 0.02, "birefringence_at_589_nm": 0.021, "abbe_number": 35, "onset_of_direct_absorption_at_1_per_μm_eV": 5.21, "onset_above_band_gap_eV": 0.1, "onset_of_direct_absorption_at_10_per_μm_eV": 6.33, "direct_absorption_at_589_nm_per_μm": 0, "efficiency_of_an_ideal_solar_cell_0.5_μm_thick_by_direct_absorption_percent": 0.0}, "ground_state": {"method": "r²SCAN+rVV10", "program": "dft", "energy_above_hull_meV_per_atom": 93, "magnetic_order": "none"}, "notes_on_the_results": {"notes": ["Every transition is moved up by 0.60 eV, which makes the least direct gap 5.11 eV, as in HSE06. That is also its band gap.", "The transition across r²SCAN+rVV10's least direct gap, at Γ, is allowed: its Kane energy 2|p|²/m is 2.00 eV, as a mean over polarisations.", "Some polarisation reaches 1 per μm at 5.12 eV, and at 5.59 eV all of them do, a spread of 0.47 eV. The first polarisation lies along b and the last nearly perpendicular to the bc plane, 90° apart.", "Up to 12 eV, the mean ε₂, smoothed by 0.1 eV, has a peak of 4.3 at 8.5 eV.", "Spin–orbit coupling, which is left out, narrows the band gap by 0.08 eV, and may move the onsets by as much."]}, "run_times": {"this_property": ["HSE06 single point with band energies (14 atoms, 12 k-points, bands at 7 k-points): 21 s on 16 vCPUs (Intel Xeon).", "r²SCAN+rVV10 single point with independent-particle optics (14 atoms, 36 k-points, 18-point k-mesh for the optics, 151 bands, k·p interpolation between the k-points): 2.0 min on 4 vCPUs (Intel Xeon).", "r²SCAN+rVV10 single point with independent-particle optics (14 atoms, 36 k-points, 1 k-point for the optics, 56 empty bands): 1.9 min on 4 vCPUs (Intel Xeon).", "Together these used 21 vCPU-minutes."]}}